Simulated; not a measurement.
{"formula": "LiTl3O2", "space_group": "C2/m", "property": "electric field gradients and quadrupole couplings", "method": {"name": "r²SCAN+rVV10", "program": "dft", "known_error": "In our tests on 74 crystals, 83 quadrupole couplings of various elements lay typically 10% from the measured ones, and within 25% four times in five, though small ones can be far off."}, "notes": ["The gradients are for atoms at rest. Vzz is the tensor's principal value of largest size. A coupling is the size of eQVzz/h, for the isotope's tabulated quadrupole moment Q (Stone, IAEA, INDC(NDS)-0833, 2021). A site's number counts its element's sites in the structure's order.", "Spin–orbit coupling is left out, which can move the gradients at and beside Tl. In our tests it moved some heavy elements' by next to nothing, and Bi's in Bi₂Se₃ by over half.", "We haven't compared a gradient at Tl1, Tl2 and Tl3 with measurement, so the known error doesn't cover it."], "caution": "The crystal's structure or ground state is in some doubt; see the notes after the results.", "values": {"sites": {"Li": {"Vzz_1e21_V_per_m2": 0.055, "asymmetry": 0.73, "Vzz_axis": "at 63° to its shortest bond (to O)", "isotope": "7Li", "quadrupole_coupling_size_MHz": 0.053, "highest_NQR_line_MHz": 0.029}, "Tl1": {"Vzz_1e21_V_per_m2": 31.4, "asymmetry": 0.59}, "Tl2": {"Vzz_1e21_V_per_m2": -21.4, "asymmetry": 0.22}, "Tl3": {"Vzz_1e21_V_per_m2": -24.9, "asymmetry": 0.26}, "O1": {"Vzz_1e21_V_per_m2": -4.07, "asymmetry": 0.01, "isotope": "17O", "quadrupole_coupling_size_MHz": 2.52, "highest_NQR_line_MHz": 0.756}, "O2": {"Vzz_1e21_V_per_m2": 2.33, "asymmetry": 0.15, "isotope": "17O", "quadrupole_coupling_size_MHz": 1.44, "highest_NQR_line_MHz": 0.43}}}, "structure": {"cell": {"a": 16.667, "b": 3.331, "c": 8.884, "beta": 109.25}, "sites": [["Li", "4i", 0.0426, 0, 0.1295], ["Tl", "4i", 0.1525, 0, 0.466], ["Tl", "4i", 0.3132, 0, 0.8913], ["Tl", "4i", 0.4367, 0, 0.2651], ["O", "4i", 0.0823, 0, 0.9456], ["O", "4i", 0.4166, 0, 0.7393]], "relaxed_in": "r²SCAN+rVV10", "starting_structure": "a calculated one from the Alexandria database"}, "ground_state": {"method": "r²SCAN+rVV10", "program": "dft", "energy_above_hull_meV_per_atom": 22, "magnetic_order": "none"}, "notes_on_the_results": {"notes": ["The remaining notes are on the crystal's structure and ground state.", "At its size, the gap in r²SCAN+rVV10 is typically 20 to 40% too narrow, by our tests, and can be under half the real one."]}, "run_times": {"this_property": ["r²SCAN+rVV10 single point with electric field gradients (12 atoms, 192 k-points): 5 s on 16 vCPUs (AMD EPYC)."]}}